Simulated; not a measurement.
{"property": "capture of carriers at a defect's level", "host": "monoclinic HfO₂", "formula": "HfO2", "space_group": "P2_1/c", "defect": "N on a site of O next to S on a site of O", "symbol": "N_O–S_O", "level": "(+2/+1)", "lies_on": "site 2 of O's 2 kinds (3 Hf at a mean 2.08 Å in the crystal) and site 2 of O's 2 kinds (3 Hf at a mean 2.08 Å in the crystal)", "method": "Every value is calculated by DFT, and not measured, in our plane-wave PAW DFT code. Each is under its method's name: the screened hybrid HSE06; DD-r²SCAN, which is r²SCAN with a share of 1/ε∞ = 0.22 of unscreened exact exchange; the middle-range hybrid HISS; or plain r²SCAN, whose gap is too narrow. The cell has 144 sites, on r²SCAN's lattice, with one mean-value k-point and smooth cutoffs centred on 510 eV (HSE06 and HISS) and 540 eV (DD-r²SCAN and r²SCAN). Each charge's start came from a search of many sites, shapes and spins in r²SCAN and HSE06, on an earlier build. HSE06 relaxed those starts. To find two states that a downhill path joins, one charge's structure is then given the other charge and relaxed. Each method relaxed both states at those spins, and followed each along the line through the minima, with closed shells kept unpolarised. Lower electronic states were searched for at both minima's structures, and not at the other points. The points take a looser SCF tolerance than the default, which moved a test's energy by under 0.2 meV. Where the carrier leaves its orbital on the defect, the difference of the two curves is extended as a straight line. Levels have Kumagai and Oba's correction (Phys. Rev. B 89, 195205), and count from that method's own band edges. The ions beyond the cell are added, as a second vibration that a point charge displaces, to the relaxation energies, Huang–Rhys factors, light, barriers and cross-sections. Cross-sections follow Alkauskas, Yan and Van de Walle (Phys. Rev. B 90, 075202), on each method's anharmonic curves. All take HSE06's electron–phonon coupling with the bands within 26 meV of the edge, uncorrected for the cell's charge, and a point charge's Sommerfeld factor at HSE06's harmonic mean mass. That analysis is by our own code. There is no spin–orbit coupling, dispersion term, vibrational entropy or narrowing of the gap by vibrations.", "lab_check": {"result": "This kind missed most of the marks that were set before it was compared with measurements. Only its levels passed. The figures are HSE06's, mostly for Si, Ge and GaN, and no gate oxide or silicon nitride was checked.", "levels": "Passed in HSE06 and DD-r²SCAN, and missed in the other two. 55 of 57 were found, and missed by 0.13 eV on average (10% of the gap), and by up to 0.67. DD-r²SCAN's missed by 0.13, HISS's by 0.18 and r²SCAN's by 0.28. Differences within a host missed by 0.14 eV, which is 90% of their mean size, though those over 0.2 eV had the right sign in 93% of pairs. The only three in oxides (Ga₂O₃ and ZnO) were all about 0.4 eV too shallow (34 to 71% of their depth). HSE06's gaps of GaN and AlN are 8% too narrow, and the other hybrids' 5 to 16% too wide. Oxides' gaps may be further off.", "relaxation_energies": "Missed. 20 were too large by 0.17 eV on average (53% of the measured mean), as an offset and not a factor, and the other hybrids' were larger still. In GaN about 0.07 eV of that comes from how the measured ones are defined. Changes within a host were good to 28%, and those over 0.1 eV had the right sign in 96% of pairs. Ten phonon energies were 37% too low, largely as they leave out the ions beyond the cell.", "light": "Missed. All 16 energies were too low, by 0.45 eV on average (17%; DD-r²SCAN's missed by 12% and HISS's by 11%) and by up to 1.3 in ZnO, though changes over 0.2 eV within a host all had the right sign. Ten widths in GaN were within 11% on average, but their order was unreliable.", "cross_sections": "Missed badly. 30 of 44 got a value. The 16 that release under three times their relaxation energy were off by a median factor of 10, and by up to 10⁵. The other 14 were off by a median factor of about 6,000, and by up to 10¹⁰ or more, nearly all too low, as were all 7 at attractive centres.", "barriers": "Missed. The cross-sections' own had a value for only 11, which missed by 0.02 eV on average, or as much as their size. Of the 16 classical barriers on the curves, 8 were under 0.1 eV, and the rest were 0.12 to 2.3 eV. So a high barrier or a small cross-section here doesn't show that the real capture is slow."}, "known_error": "A random sample, of 69 levels of 25 defects, was repeated in HSE06 in a cell about twice as large, at one k-point. In gaps over 2 eV the levels moved by 0.3% of the gap on average, the relaxation energies by 1.5% of their mean and the barriers by 5% of theirs. In narrower gaps those were 1.3%, 7% and 27%, the last mostly in a few cases. Cross-sections typically moved under twofold, but at worst by over 10⁵ (in Ge). By the later, fuller set of those repeats, about one in nine distances between the minima, and one in seven Huang–Rhys factors, moved by 10% or more. Searching 26 crossings in all coordinates changed their barriers by about 20% of their mean, and lowered 5 by over 0.1 eV. In a small cell, VASP's HSE06 repeated 172 sums of the two relaxation energies to 0.3% of their mean in the wider gaps, and to 0.5% in the narrower. In one more it ended in another electronic state, and was 55% higher. A barrier that rests on an extended curve is rough. Searching 61 defects again, with three times the random moves, found a lower state at 7 of their 183 stable charges (4%).", "definitions": "Q is the mass-weighted distance along the straight line from the higher charge's minimum (x = 0) to the lower's (x = 1). A charge's relaxation energy is its energy at the other's structure above its own minimum. Its phonon energy is from the cell's curvature along Q about that minimum, and its Huang–Rhys factor counts the phonons in its relaxation. A barrier on the curves is the least classical energy at which the two states meet, with the carrier at its band's edge. Tunnelling or a crossing off the line can make a real activation energy far lower, and a repulsive centre's field adds to it. Marcus's is (released − λ)²/4λ, for the mean relaxation energy λ, where the two are within twofold. A capture is inverted if it releases more than the final charge's relaxation energy. Light's energies are vertical ones, between the level and that band's edge. They're given where they lie in the gap and both charges keep the carrier on the defect, and don't show that it glows. A width is at half height, for a Gaussian. It takes one vibration along the line for all those in the cell, and so is narrower than they would give wherever soft and stiff ones both take part. A cross-section is for direct capture by many phonons alone, into one final structure, and is the coefficient over √(3kT/m), with the density-of-states mass. It leaves out capture through excited or hydrogen-like states, other vibrations, Auger capture and light, so a real one can be far larger. The carrier is taken to be in its band, though many oxides trap holes by themselves. A host's atom between the sites, with an empty site beside it, has sometimes just swung aside by about 1 Å, with its bonds whole. A small v is a vacancy.", "notes_with_values_in_HSE06_unless_they_name_another_method": ["In this host HSE06 traps a hole with no defect, about 0.11 eV from its band's edge. So a defect binds one only by as much as its level is deeper than that.", "Some of these results are doubtful; see the notes after them."], "band_gap_eV": {"HSE06": 5.72, "DD-r²SCAN": 6.58, "HISS": 6.58, "r²SCAN": 4.59}, "level_above_valence_band_eV": {"HSE06": 1.53, "DD-r²SCAN": 1.97, "HISS": 2.02, "r²SCAN": 0.88}, "distance_between_the_minima_u½Å": {"HSE06": 2.24, "DD-r²SCAN": 2.27, "HISS": 2.3, "r²SCAN": 2.17}, "longest_move_of_an_atom_Å": {"HSE06": 0.19, "DD-r²SCAN": 0.2, "HISS": 0.19, "r²SCAN": 0.19}, "part_of_each_relaxation_energy_from_ions_beyond_the_cell_eV": 0.28, "states": [{"charge": 2, "net_spin_μB": 1, "structure_in_HSE06": "One N lies 0.34 Å from a 3-fold site of O, with 1 S at 1.62 Å, 3 Hf at 2.16 to 2.35 Å and 3 O at 2.53 to 2.74 Å. One S lies between the sites, with 1 N at 1.62 Å, 8 O at 2.43 to 3.05 Å and 3 Hf at 2.52 to 2.64 Å. A 3-fold site of O is empty, 2.54 Å from the N and 1.30 Å from the S. Those two atoms are 1.62 Å apart. Only an atom's twelve nearest neighbours are counted, and others may be as near as the last.", "relaxation_energy_eV": {"HSE06": 1.01, "DD-r²SCAN": 1.06, "HISS": 1.12, "r²SCAN": 0.89}, "phonon_energy_meV": {"HSE06": 36, "DD-r²SCAN": 36, "HISS": 37, "r²SCAN": 34}, "Huang_Rhys_factor": {"HSE06": 24.0, "DD-r²SCAN": 25.0, "HISS": 26.0, "r²SCAN": 21.0}}, {"charge": 1, "net_spin_μB": 0, "structure_in_HSE06": "One N lies on a 3-fold site of O, with 1 S at 1.71 Å, 3 Hf at 2.11 to 2.21 Å and 2 O at 2.55 to 2.64 Å. One S lies between the sites, with 1 N at 1.71 Å, 3 Hf at 2.42 to 2.57 Å and 8 O at 2.61 to 3.06 Å. A 3-fold site of O is empty, 2.63 Å from the N and 1.29 Å from the S. Those two atoms are 1.71 Å apart. Only an atom's twelve nearest neighbours are counted, and others may be as near as the last.", "relaxation_energy_eV": {"HSE06": 1.06, "DD-r²SCAN": 1.09, "HISS": 1.14, "r²SCAN": 0.97}, "phonon_energy_meV": {"HSE06": 36, "DD-r²SCAN": 36, "HISS": 37, "r²SCAN": 35}, "Huang_Rhys_factor": {"HSE06": 25.0, "DD-r²SCAN": 26.0, "HISS": 27.0, "r²SCAN": 23.0}}], "electron_capture": {"reaction": "N_O–S_O(+2) + e⁻ → N_O–S_O(+1)", "centre": "attractive", "energy_released_eV": {"HSE06": 4.19, "DD-r²SCAN": 4.61, "HISS": 4.56, "r²SCAN": 3.7}, "barrier_on_the_curves_eV": {"HSE06": 2.36, "DD-r²SCAN": "over 2.5", "HISS": "over 2.5", "r²SCAN": 1.91}, "Marcus's_barrier_eV": {"HSE06": 2.39, "DD-r²SCAN": "over 2.5", "HISS": "over 2.5", "r²SCAN": 2.08}, "emitted_light_eV": {"HSE06": 3.12, "DD-r²SCAN": 3.52, "HISS": 3.41, "r²SCAN": 2.73}, "its_width_at_0_K_eV": {"HSE06": 0.54, "DD-r²SCAN": 0.54, "HISS": 0.55, "r²SCAN": 0.52}, "absorbed_light_that_frees_the_carrier_eV": {"HSE06": 5.2, "DD-r²SCAN": 5.67, "HISS": 5.67}, "doubts_on_the_cross_section": "In HSE06 the capture releases over three times its relaxation energy, where one vibration gives far too little, and other routes usually take over. An attractive centre often captures much faster through its hydrogen-like states.", "direct_multiphonon_cross_section_at_300_K_cm²": {"HSE06": "under 1e-24", "DD-r²SCAN": "under 1e-24", "HISS": "under 1e-24", "r²SCAN": "under 1e-24"}, "in_HSE06": {"coupling_eV_per_u½Å": 0.028, "coupling_taken_at": "N_O–S_O(+1)", "Sommerfeld_factor_at_300_K": 21.0}}, "hole_capture": {"reaction": "N_O–S_O(+1) + h⁺ → N_O–S_O(+2)", "centre": "repulsive", "energy_released_eV": {"HSE06": 1.53, "DD-r²SCAN": 1.97, "HISS": 2.02, "r²SCAN": 0.88}, "barrier_on_the_curves_eV": {"HSE06": 0.08, "DD-r²SCAN": 0.22, "HISS": 0.2, "r²SCAN": 0.0}, "Marcus's_barrier_eV": {"HSE06": 0.06, "DD-r²SCAN": 0.18, "HISS": 0.17, "r²SCAN": 0.0}, "emitted_light_eV": {"HSE06": 0.52, "DD-r²SCAN": 0.91, "HISS": 0.9}, "its_width_at_0_K_eV": {"DD-r²SCAN": 0.52, "HISS": 0.54}, "absorbed_light_that_frees_the_carrier_eV": {"HSE06": 2.6, "DD-r²SCAN": 3.06, "HISS": 3.16, "r²SCAN": 1.85}, "doubts_on_the_cross_section": "The coupling along the line is very weak, as it is where symmetry forbids it, so other vibrations, or a band just past the edge, may carry the capture. With the coupling at N_O–S_O(+1) instead, HSE06 gives 9e-24 cm².", "direct_multiphonon_cross_section_at_300_K_cm²": {"HSE06": 3e-20, "DD-r²SCAN": 1.2e-21, "HISS": 1.8e-21, "r²SCAN": 1.7e-19}, "its_range_among_the_hybrids_in_decades": 1.4, "in_HSE06": {"coupling_eV_per_u½Å": 0.0025, "coupling_taken_at": "N_O–S_O(+2)", "Sommerfeld_factor_at_300_K": 0.0014, "coefficient_at_300_K_cm³_per_s": 2e-13, "cross_section_cm²": {"150 K": 2.8e-21, "450 K": 1e-19}, "its_activation_energy_near_300_K_eV": 0.08}}, "agreement_between_methods": {"the_level_lies": {"in the gap's lower half": "HSE06, DD-r²SCAN, HISS and r²SCAN"}, "the_lower_barrier_on_the_curves_is": {"the hole's": "HSE06, DD-r²SCAN, HISS and r²SCAN"}, "the_electron's_capture_is": {"inverted": "HSE06, DD-r²SCAN, HISS and r²SCAN"}, "the_hole's_capture_is": {"inverted": "HSE06, DD-r²SCAN and HISS", "not inverted": "r²SCAN"}, "range_of_λ_among_the_hybrids_as_percent_of_its_mean": 9}, "atoms_in_HSE06": {"orbital_that_takes_the_carrier": "By Löwdin's projections at x = 0.5 and one k-point, which can make like atoms differ, it has 31% on N1 (mostly p), 27% on S1 (mostly p), 10% on Hf4 (mostly d) and 9% on O2 (mostly p), and 1% on the half of the atoms that is furthest from the defect.", "bonds_and_near_distances_that_change_most_Å_from_+2_to_+1": ["Hf4–N1 2.349 → 2.210", "Hf4–S1 2.527 → 2.421", "N1–S1 1.621 → 1.710", "Hf1–S1 3.323 → 3.247", "Hf2–S1 2.642 → 2.567", "O8–Hf2 2.140 → 2.205"], "columns": "atom | place at x = 0, in Å from the defect's middle | move to x = 1, in Å | moments at x = 0 and 1, in μB | Bader charges likewise", "nearest_atoms": ["N1 | -0.09 0.57 1.22 | -0.12 0.15 0.04 | 0.33 0.00 | -1.47 -1.47", "S1 | -0.05 -0.49 0.00 | -0.02 0.06 0.01 | 0.28 0.00 | 0.13 -0.34", "Hf1 | 1.54 1.91 1.66 | -0.05 -0.01 -0.02 | 0.01 0.00 | 2.74 2.74", "Hf2 | -1.56 -0.81 2.14 | 0.06 0.03 -0.04 | 0.02 0.00 | 2.73 2.70", "Hf3 | -0.64 -0.80 -3.22 | -0.01 0.02 0.02 | 0.01 0.00 | 2.75 2.75", "Hf4 | -1.21 1.70 -0.51 | 0.03 -0.04 0.02 | 0.08 0.00 | 2.67 2.63", "O1 | -1.97 0.44 -2.11 | -0.05 0.01 -0.03 | 0.02 0.00 | -1.42 -1.42", "Hf5 | 2.17 -1.23 -0.94 | -0.05 -0.01 0.03 | 0.01 0.00 | 2.68 2.69", "O2 | 0.80 -2.75 -0.28 | 0.05 -0.10 -0.04 | 0.12 0.00 | -1.30 -1.35", "O3 | 1.12 -1.72 -2.72 | -0.01 0.01 0.00 | 0.00 0.00 | -1.37 -1.37", "O4 | 0.66 2.46 -0.28 | 0.04 0.03 -0.04 | 0.03 0.00 | -1.36 -1.37", "O5 | -2.64 0.37 0.51 | -0.07 -0.01 -0.03 | 0.01 0.00 | -1.40 -1.40", "O6 | 0.55 0.77 -3.75 | 0.00 0.01 0.01 | 0.00 0.00 | -1.37 -1.37", "O7 | 0.21 -1.89 2.42 | 0.03 0.00 -0.01 | 0.01 0.00 | -1.35 -1.35", "O8 | -2.57 -2.28 3.33 | 0.01 -0.01 -0.01 | 0.00 0.00 | -1.40 -1.40"]}, "curves_in_HSE06": {"columns": "x | Q in u½Å | the cell's energy in eV above its own minimum, of N_O–S_O(+2) | of N_O–S_O(+1). Brackets mark a point that the curve leaves out, as one charge's electrons are changing their state there or before it, and a dash one that wasn't obtained.", "points": ["-1.82 | -4.08 | 2.594 | 6.099", "-1.34 | -3.00 | 1.400 | 4.240", "-0.88 | -1.97 | 0.603 | 2.755", "-0.43 | -0.97 | 0.144 | 1.597", "0.00 | 0.00 | 0.000 | 0.777", "0.25 | 0.56 | 0.047 | 0.436", "0.50 | 1.12 | 0.186 | 0.193", "0.75 | 1.68 | 0.415 | 0.048", "1.00 | 2.24 | 0.728 | 0.000", "1.43 | 3.19 | 1.439 | 0.139", "1.89 | 4.23 | (2.310) | 0.598", "2.36 | 5.29 | – | 1.397", "2.86 | 6.41 | – | 2.597"]}, "repeats": {"HSE06_in_96_sites_at_one_k_point": {"level_above_valence_band_eV": 1.55, "distance_u½Å": 2.24, "relaxation_energies_eV": [1.02, 1.07], "barriers_eV": {"electron": 2.3, "hole": 0.08}, "sum_of_that_cell's_own_two_relaxation_energies_at_those_structures_eV": {"HSE06 in our DFT code": 1.436, "HSE06 in VASP 6.6.1, at 600 eV": 1.443, "the RPA on HSE06's orbitals, in our DFT code, for which one k-point is rough, above all in a narrow gap": 1.435}}, "HSE06_in_288_sites_at_one_k_point": {"level_above_valence_band_eV": 1.54, "distance_u½Å": 2.37, "relaxation_energies_eV": [1.01, 1.06], "barriers_eV": {"electron": 2.37, "hole": 0.08}, "cross_sections_at_300_K_cm²": {"electron": "under 1e-24", "hole": 3e-21}}}, "host_crystal": {"primitive_cell_Å": ["5.1136 0.0000 -0.0068", "0.0000 5.1816 0.0000", "-0.8647 0.0000 5.2237"], "supercell_matrix": [[-1, 2, -1], [1, 2, 1], [2, -1, -1]], "nearest_image_Å": 12.4, "means_over_directions_in_r²SCAN": {"optical_permittivity": 4.55, "static_permittivity": 17.6, "mean_longitudinal_optical_phonon_meV": 83}, "masses_of_one_band_and_valley_in_HSE06": {"electron": {"density_of_states": 1.6, "harmonic_mean": 1.3}, "hole": {"density_of_states": 3.1, "harmonic_mean": 2.7}}}, "notes_on_the_results": {"notes_with_values_in_HSE06_unless_they_name_another_method": ["This N_O–S_O(+2) lies 0.16 eV above the lowest that was found at that charge, and so is metastable. The level between the two charges' lowest states is at 1.69 eV from the valence band's edge.", "In N_O–S_O(+2), S has left its site.", "N_O–S_O(+2) is never the lowest charge (a negative U), by at least 0.11 eV: +3 and +1 are equal at 1.80 eV from the valence band's edge.", "In N_O–S_O(+1), S has left its site."]}, "run_times": ["HSE06 relaxation and search for lower electronic states in our DFT code, 4 runs (144 atoms): 29 to 37 s each on one H100.", "HSE06 in our DFT code: both charges' relaxations, the points of both curves, and the searches for lower electronic states, 3 runs (96 to 288 atoms): 153 to 836 s each on one H100.", "HSE06 relaxation of the perfect supercell, and band edges in the primitive cell, in our DFT code, 3 runs (96 to 288 atoms): 12 to 42 s each on one H200.", "HSE06 electron–phonon couplings with the band edges in our DFT code, 2 runs (144 to 288 atoms): 174 to 762 s each on one H100.", "DD-r²SCAN in our DFT code: both charges' relaxations, the points of both curves, and the searches for lower electronic states (144 atoms): 361 s on one H100.", "DD-r²SCAN relaxation of the perfect supercell, and band edges in the primitive cell, in our DFT code (144 atoms): 17 s on one H200.", "HISS in our DFT code: both charges' relaxations, the points of both curves, and the searches for lower electronic states (144 atoms): 357 s on one H100.", "HISS relaxation of the perfect supercell, and band edges in the primitive cell, in our DFT code (144 atoms): 49 s on one H200.", "r²SCAN in our DFT code: both charges' relaxations, the points of both curves, and the searches for lower electronic states (144 atoms): 1,241 s on 32 vCPUs (AMD EPYC 9755).", "r²SCAN relaxation of the perfect supercell, and band edges in the primitive cell, in our DFT code (144 atoms): 20 s on 32 vCPUs (AMD EPYC).", "two points in the RPA on HSE06's orbitals in our DFT code, in the small cell, 2 runs (96 atoms): 290 to 2,076 s each on one H100."]}